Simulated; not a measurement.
{"formula": "Zn11In", "space_group": "I4_1/amd", "property": "Bader charges", "method": {"name": "r²SCAN, with Bader's analysis of the density", "program": "our DFT code", "known_error": "In our tests on over 100 crystals, our DFT code's and VASP's mean charges of an element differed by 0.01 e in the median, and by about 0.3 e at most, in perchlorates, where our DFT code's match a calculation with all the electrons."}, "notes": ["Sites are numbered by element in the order of the structure's list, and are given only where an element's atoms differ by 0.05 e or more.", "A Bader charge is not an oxidation state: in a salt it's usually smaller, and in an alloy it also counts how the atoms share the space.", "Our own script averages the atoms' charges, and gives any maximum of the density on a bond between two like atoms of a non-metal or metalloid to those atoms.", "Electrons between the atoms, as in an electride, count as an atom's unless the density has a maximum there."], "values": {"mean_charges_e": {"Zn": -0.03, "In": 0.35}, "charges_of_unlike_sites_e": {"Zn1": 0.11, "Zn2": -0.17, "Zn3": -0.02}, "mean_basin_volumes_Å3": {"Zn": 15.1, "In": 23.8}}, "structure": {"origin_choice": 2, "cell": {"a": 10.712, "c": 6.63}, "sites": [["Zn", "4a", 0, 0.75, 0.125], ["Zn", "8c", 0, 0, 0], ["Zn", "32i", 0.1222, 0.0457, 0.6799], ["In", "4b", 0, 0.25, 0.375]], "relaxed_in": "r²SCAN", "starting_structure": "a calculated one from the Alexandria database"}, "ground_state": {"method": "r²SCAN", "program": "our DFT code", "energy_above_hull_meV_per_atom": 38, "magnetic_order": "none"}, "run_times": {"this_property": ["Our DFT code, r²SCAN single point with Bader charges (24 atoms, 256 k-points): 47 s on 16 vCPUs (Intel Xeon)."]}}